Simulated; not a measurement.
{"series": "Fluorite oxides with 1 Al on cation sites, 1 Y on cation sites and 1 anion vacancy, in a cell of 32 formula units, stress-free", "what_changes": "the host", "about": "These values are gathered from the members' own records, and the series may have further members that aren't given here. A pair of members is compared in the methods that have both. The methods disagree on it if two put it in opposite orders, each by more than any stated margin, and it's otherwise too close to tell if one is within that margin. Signs are counted likewise. A percentage is null where the mean size is within the margin. Agreement between methods doesn't show that they're right.", "quantities": [{"quantity": "the monoclinic (P2₁/c) phase's energy over the polar phase's, in meV per formula unit", "methods_and_checks": ["DFT, from structures that the learned potential PET-MAD proposed. Each semilocal functional has its own relaxations, and any other method is a single point on those of r²SCAN+rVV10. The nearest checks against measurements follow, for r²SCAN+rVV10. The tetragonal phase's energy over the monoclinic's at 0 K, against the heats of that change in hot HfO2 and ZrO2: 28% too high on 2 values (mark 30%); the change is 98% off. This missed our marks. Whether the dopants with which one lab found a high remanent polarisation (Y, La, Sr, Ba, Nd, Sm and Er) favour polar over monoclinic HfO2, at 6.25%, more than those with a low one (Al, Ga, In, Mg, Co and Ni): 42 of 42 pairs go the right way. This met our marks. The order within either group wasn't tested. Which way HfO2's phases move with more Y, Sr, Ba, Mg or Ce, against experiment: 5 of 6 go the right way. This met our marks. The wrong one is Mg's."], "members": [{"member": "Hf0.5Zr0.5O2", "r²SCAN+rVV10": -36.2, "r²SCAN": -49.1, "PBEsol": -52.5, "LDA": -42.3, "HSE06": -58.0}, {"member": "HfO2", "r²SCAN+rVV10": -43.3, "r²SCAN": -56.5, "PBEsol": -57.9, "LDA": -49.0, "HSE06": -62.8}, {"member": "ZrO2", "r²SCAN+rVV10": -32.1, "r²SCAN": -44.1, "PBEsol": -49.0, "LDA": -38.4, "HSE06": -54.1}], "agreement": {"margin": 2.0, "all methods": {"on_each_member's_sign": {"agree": 3, "disagree": 0}, "on_each_pair's_order": {"agree": 3, "disagree": 0}}, "r²SCAN against r²SCAN+rVV10": {"on_each_member's_sign": {"agree": 3, "disagree": 0}, "on_each_pair's_order": {"agree": 3, "disagree": 0}, "mean_difference": -12.7, "mean_absolute_difference_as_percent_of_the_mean_size": 34.1, "mean_absolute_difference_in_changes_between_members_as_percent_of_their_mean_size": 10.7}, "PBEsol against r²SCAN+rVV10": {"on_each_member's_sign": {"agree": 3, "disagree": 0}, "on_each_pair's_order": {"agree": 3, "disagree": 0}, "mean_difference": -15.9, "mean_absolute_difference_as_percent_of_the_mean_size": 42.8, "mean_absolute_difference_in_changes_between_members_as_percent_of_their_mean_size": 20.5}, "LDA against r²SCAN+rVV10": {"on_each_member's_sign": {"agree": 3, "disagree": 0}, "on_each_pair's_order": {"agree": 3, "disagree": 0}, "mean_difference": -6.03, "mean_absolute_difference_as_percent_of_the_mean_size": 16.2, "mean_absolute_difference_in_changes_between_members_as_percent_of_their_mean_size": 5.4}, "HSE06 against r²SCAN+rVV10": {"on_each_member's_sign": {"agree": 3, "disagree": 0}, "on_each_pair's_order": {"agree": 3, "disagree": 0}, "mean_difference": -21.1, "mean_absolute_difference_as_percent_of_the_mean_size": 56.7, "mean_absolute_difference_in_changes_between_members_as_percent_of_their_mean_size": 22.3}}}, {"quantity": "the tetragonal (P4₂/nmc) phase's energy over the polar phase's, in meV per formula unit", "methods_and_checks": ["DFT, from structures that the learned potential PET-MAD proposed. Each semilocal functional has its own relaxations, and any other method is a single point on those of r²SCAN+rVV10. The nearest checks against measurements follow, for r²SCAN+rVV10. The tetragonal phase's energy over the monoclinic's at 0 K, against the heats of that change in hot HfO2 and ZrO2: 28% too high on 2 values (mark 30%); the change is 98% off. This missed our marks. Whether the dopants with which one lab found a high remanent polarisation (Y, La, Sr, Ba, Nd, Sm and Er) favour polar over monoclinic HfO2, at 6.25%, more than those with a low one (Al, Ga, In, Mg, Co and Ni): 42 of 42 pairs go the right way. This met our marks. The order within either group wasn't tested. Which way HfO2's phases move with more Y, Sr, Ba, Mg or Ce, against experiment: 5 of 6 go the right way. This met our marks. The wrong one is Mg's."], "members": [{"member": "Hf0.5Zr0.5O2", "r²SCAN+rVV10": 12.6, "r²SCAN": 16.6, "PBEsol": 12.5, "LDA": 0.7, "HSE06": 16.7}, {"member": "HfO2", "note": "Its own record lists a doubt. The cell that is listed as tetragonal is so only on average. It has distorted with the cell's own period, and only 57% of the Hf and Zr that could have eight bonds keep them. An undistorted tetragonal phase would lie higher.", "r²SCAN+rVV10": 26.3, "r²SCAN": 26.4, "PBEsol": 25.0, "LDA": 20.5, "HSE06": 23.4}, {"member": "ZrO2", "r²SCAN+rVV10": -8.0, "r²SCAN": -1.4, "PBEsol": -6.1, "LDA": -24.1, "HSE06": 1.6}], "agreement": {"margin": 2.0, "all methods": {"on_each_member's_sign": {"agree": 1, "disagree": 0, "too_close_to_tell": 2}, "on_each_pair's_order": {"agree": 3, "disagree": 0}}, "r²SCAN against r²SCAN+rVV10": {"on_each_member's_sign": {"agree": 2, "disagree": 0, "too_close_to_tell": 1}, "on_each_pair's_order": {"agree": 3, "disagree": 0}, "mean_difference": 3.57, "mean_absolute_difference_as_percent_of_the_mean_size": 22.8, "mean_absolute_difference_in_changes_between_members_as_percent_of_their_mean_size": 19.0}, "PBEsol against r²SCAN+rVV10": {"on_each_member's_sign": {"agree": 3, "disagree": 0}, "on_each_pair's_order": {"agree": 3, "disagree": 0}, "mean_difference": 0.167, "mean_absolute_difference_as_percent_of_the_mean_size": 7.0, "mean_absolute_difference_in_changes_between_members_as_percent_of_their_mean_size": 9.3}, "LDA against r²SCAN+rVV10": {"on_each_member's_sign": {"agree": 2, "disagree": 0, "too_close_to_tell": 1}, "on_each_pair's_order": {"agree": 3, "disagree": 0}, "mean_difference": -11.3, "mean_absolute_difference_as_percent_of_the_mean_size": 72.1, "mean_absolute_difference_in_changes_between_members_as_percent_of_their_mean_size": 30.0}, "HSE06 against r²SCAN+rVV10": {"on_each_member's_sign": {"agree": 2, "disagree": 0, "too_close_to_tell": 1}, "on_each_pair's_order": {"agree": 3, "disagree": 0}, "mean_difference": 3.6, "mean_absolute_difference_as_percent_of_the_mean_size": 35.4, "mean_absolute_difference_in_changes_between_members_as_percent_of_their_mean_size": 36.4}}}, {"quantity": "the polar phase's gap, in eV", "methods_and_checks": ["DFT, from structures that the learned potential PET-MAD proposed. Each semilocal functional has its own relaxations, and any other method is a single point on those of r²SCAN+rVV10. The gap counts a defect's level. The nearest checks against measurements follow. The HSE06 gap, against a film of Hf0.5Zr0.5O2: 6% too high on 1 value (mark 10%). This met our marks."], "members": [{"member": "Hf0.5Zr0.5O2", "r²SCAN+rVV10": 4.14, "r²SCAN": 4.22, "PBEsol": 3.7, "LDA": 3.66, "HSE06": 5.3}, {"member": "HfO2", "r²SCAN+rVV10": 4.22, "r²SCAN": 4.33, "PBEsol": 3.79, "LDA": 3.73, "HSE06": 5.41}, {"member": "ZrO2", "r²SCAN+rVV10": 4.04, "r²SCAN": 4.12, "PBEsol": 3.62, "LDA": 3.58, "HSE06": 5.19}], "agreement": {"margin": 0.03, "all methods": {"on_each_member's_sign": {"agree": 3, "disagree": 0}, "on_each_pair's_order": {"agree": 3, "disagree": 0}}, "r²SCAN against r²SCAN+rVV10": {"on_each_member's_sign": {"agree": 3, "disagree": 0}, "on_each_pair's_order": {"agree": 3, "disagree": 0}, "mean_difference": 0.09, "mean_absolute_difference_as_percent_of_the_mean_size": 2.2, "mean_absolute_difference_in_changes_between_members_as_percent_of_their_mean_size": 16.7}, "PBEsol against r²SCAN+rVV10": {"on_each_member's_sign": {"agree": 3, "disagree": 0}, "on_each_pair's_order": {"agree": 3, "disagree": 0}, "mean_difference": -0.43, "mean_absolute_difference_as_percent_of_the_mean_size": 10.4, "mean_absolute_difference_in_changes_between_members_as_percent_of_their_mean_size": 11.1}, "LDA against r²SCAN+rVV10": {"on_each_member's_sign": {"agree": 3, "disagree": 0}, "on_each_pair's_order": {"agree": 3, "disagree": 0}, "mean_difference": -0.477, "mean_absolute_difference_as_percent_of_the_mean_size": 11.5, "mean_absolute_difference_in_changes_between_members_as_percent_of_their_mean_size": 16.7}, "HSE06 against r²SCAN+rVV10": {"on_each_member's_sign": {"agree": 3, "disagree": 0}, "on_each_pair's_order": {"agree": 3, "disagree": 0}, "mean_difference": 1.17, "mean_absolute_difference_as_percent_of_the_mean_size": 28.2, "mean_absolute_difference_in_changes_between_members_as_percent_of_their_mean_size": 22.2}}}, {"quantity": "the barrier to uniform reversal by the tetragonal structure, in meV per formula unit", "methods_and_checks": ["DFT, from structures that the learned potential PET-MAD proposed. Each semilocal functional has its own relaxations, and any other method is a single point on those of r²SCAN+rVV10. A barrier is its top over the starting state, so it leaves out the larger climb from any lower structure on the way. Barriers have no measured values. The nearest checks against measurements follow, for r²SCAN+rVV10. The steepest slope of a uniform reversal's energy against its polarisation, on the route where it's least, against the coercive fields along c of (111) HfO2 films with Ce, Y or Zr: 7.7 times as large on 5 values (mark 50%). This missed our marks. Films switch by nuclei and moving walls."], "members": [{"member": "Hf0.5Zr0.5O2", "r²SCAN+rVV10": 41.2, "r²SCAN": 39.4, "PBEsol": 39.7, "LDA": 35.8, "HSE06": 40.0}, {"member": "HfO2", "r²SCAN+rVV10": 59.0, "r²SCAN": 55.6, "PBEsol": 56.3, "LDA": 58.6, "HSE06": 52.7}, {"member": "ZrO2", "r²SCAN+rVV10": 21.8, "r²SCAN": 26.4, "PBEsol": 24.4, "LDA": 22.4, "HSE06": 22.9}], "agreement": {"margin": 2.0, "all methods": {"on_each_member's_sign": {"agree": 3, "disagree": 0}, "on_each_pair's_order": {"agree": 3, "disagree": 0}}, "r²SCAN against r²SCAN+rVV10": {"on_each_member's_sign": {"agree": 3, "disagree": 0}, "on_each_pair's_order": {"agree": 3, "disagree": 0}, "mean_difference": -0.2, "mean_absolute_difference_as_percent_of_the_mean_size": 8.0, "mean_absolute_difference_in_changes_between_members_as_percent_of_their_mean_size": 21.5}, "PBEsol against r²SCAN+rVV10": {"on_each_member's_sign": {"agree": 3, "disagree": 0}, "on_each_pair's_order": {"agree": 3, "disagree": 0}, "mean_difference": -0.533, "mean_absolute_difference_as_percent_of_the_mean_size": 5.6, "mean_absolute_difference_in_changes_between_members_as_percent_of_their_mean_size": 14.2}, "LDA against r²SCAN+rVV10": {"on_each_member's_sign": {"agree": 3, "disagree": 0}, "on_each_pair's_order": {"agree": 3, "disagree": 0}, "mean_difference": -1.73, "mean_absolute_difference_as_percent_of_the_mean_size": 5.2, "mean_absolute_difference_in_changes_between_members_as_percent_of_their_mean_size": 16.1}, "HSE06 against r²SCAN+rVV10": {"on_each_member's_sign": {"agree": 3, "disagree": 0}, "on_each_pair's_order": {"agree": 3, "disagree": 0}, "mean_difference": -2.13, "mean_absolute_difference_as_percent_of_the_mean_size": 7.0, "mean_absolute_difference_in_changes_between_members_as_percent_of_their_mean_size": 19.9}}}, {"quantity": "the barrier to uniform reversal across the cation planes, in meV per formula unit", "methods_and_checks": ["DFT, from structures that the learned potential PET-MAD proposed. Each semilocal functional has its own relaxations, and any other method is a single point on those of r²SCAN+rVV10. A barrier is its top over the starting state, so it leaves out the larger climb from any lower structure on the way. Barriers have no measured values. The nearest checks against measurements follow, for r²SCAN+rVV10. The steepest slope of a uniform reversal's energy against its polarisation, on the route where it's least, against the coercive fields along c of (111) HfO2 films with Ce, Y or Zr: 7.7 times as large on 5 values (mark 50%). This missed our marks. Films switch by nuclei and moving walls."], "members": [{"member": "Hf0.5Zr0.5O2", "r²SCAN+rVV10": 134.4, "r²SCAN": 147.4, "PBEsol": 135.8, "LDA": 131.2, "HSE06": 164.3}, {"member": "HfO2", "r²SCAN+rVV10": 148.0, "r²SCAN": 161.3, "PBEsol": 148.5, "LDA": 143.7, "HSE06": 177.0}, {"member": "ZrO2", "r²SCAN+rVV10": 117.4, "r²SCAN": 130.5, "PBEsol": 120.4, "LDA": 115.8, "HSE06": 149.5}], "agreement": {"margin": 2.0, "all methods": {"on_each_member's_sign": {"agree": 3, "disagree": 0}, "on_each_pair's_order": {"agree": 3, "disagree": 0}}, "r²SCAN against r²SCAN+rVV10": {"on_each_member's_sign": {"agree": 3, "disagree": 0}, "on_each_pair's_order": {"agree": 3, "disagree": 0}, "mean_difference": 13.1, "mean_absolute_difference_as_percent_of_the_mean_size": 9.9, "mean_absolute_difference_in_changes_between_members_as_percent_of_their_mean_size": 1.0}, "PBEsol against r²SCAN+rVV10": {"on_each_member's_sign": {"agree": 3, "disagree": 0}, "on_each_pair's_order": {"agree": 3, "disagree": 0}, "mean_difference": 1.63, "mean_absolute_difference_as_percent_of_the_mean_size": 1.2, "mean_absolute_difference_in_changes_between_members_as_percent_of_their_mean_size": 8.2}, "LDA against r²SCAN+rVV10": {"on_each_member's_sign": {"agree": 3, "disagree": 0}, "on_each_pair's_order": {"agree": 3, "disagree": 0}, "mean_difference": -3.03, "mean_absolute_difference_as_percent_of_the_mean_size": 2.3, "mean_absolute_difference_in_changes_between_members_as_percent_of_their_mean_size": 8.8}, "HSE06 against r²SCAN+rVV10": {"on_each_member's_sign": {"agree": 3, "disagree": 0}, "on_each_pair's_order": {"agree": 3, "disagree": 0}, "mean_difference": 30.3, "mean_absolute_difference_as_percent_of_the_mean_size": 22.8, "mean_absolute_difference_in_changes_between_members_as_percent_of_their_mean_size": 10.1}}}, {"quantity": "the barrier on the lowest free path found, in meV per formula unit", "methods_and_checks": ["DFT, from structures that the learned potential PET-MAD proposed. Each semilocal functional has its own relaxations, and any other method is a single point on those of r²SCAN+rVV10. A barrier is its top over the starting state, so it leaves out the larger climb from any lower structure on the way. On a free path the rows of atoms needn't reverse in step, so its barrier depends on the cell's size. The main method is r²SCAN+rVV10. The other methods have only the saddle that is highest in the main one. Barriers have no measured values. The nearest checks against measurements follow, for r²SCAN+rVV10. The steepest slope of a uniform reversal's energy against its polarisation, on the route where it's least, against the coercive fields along c of (111) HfO2 films with Ce, Y or Zr: 7.7 times as large on 5 values (mark 50%). This missed our marks. Films switch by nuclei and moving walls."], "members": [{"member": "Hf0.5Zr0.5O2", "r²SCAN+rVV10": 25.8, "r²SCAN": 29.0, "PBEsol": 24.3, "LDA": 13.4, "HSE06": 28.1}, {"member": "HfO2", "note": "Its own record lists a doubt. In LDA no saddle was found near the free path's top, so it has no value there.", "r²SCAN": 43.4, "PBEsol": 42.5, "HSE06": 39.4}, {"member": "ZrO2", "r²SCAN+rVV10": 15.0, "r²SCAN": 14.8, "PBEsol": 15.9, "LDA": 11.9, "HSE06": 15.3}]}, {"quantity": "the polarisation that reverses by the tetragonal structure, in μC/cm²", "methods_and_checks": ["DFT, from structures that the learned potential PET-MAD proposed. Each semilocal functional has its own relaxations, and any other method is a single point on those of r²SCAN+rVV10. The nearest checks against measurements follow, for r²SCAN+rVV10. The polarisation by the tetragonal route, against spontaneous ones inferred from Y-doped HfO2 films: 12% off on 3 values (mark 20%). This met our marks. That polarisation, against √3 times the remanent one of (111) HfO2 films with Ce, Y or Zr: 2.1 times as large on 5 values (mark 20%); the changes are 46% off; 2 of 2 go the right way. This missed our marks. A remanent value counts only the part of a film that is polar and switches."], "members": [{"member": "Hf0.5Zr0.5O2", "r²SCAN+rVV10": 47.3, "r²SCAN": 45.1, "PBEsol": 48.1, "LDA": 50.3}, {"member": "HfO2", "r²SCAN+rVV10": 48.0, "r²SCAN": 46.0, "PBEsol": 48.5, "LDA": 50.9}, {"member": "ZrO2", "r²SCAN+rVV10": 43.9, "r²SCAN": 41.7, "PBEsol": 47.5, "LDA": 49.5}], "agreement": {"margin": 0.3, "all methods": {"on_each_member's_sign": {"agree": 3, "disagree": 0}, "on_each_pair's_order": {"agree": 3, "disagree": 0}}, "r²SCAN against r²SCAN+rVV10": {"on_each_member's_sign": {"agree": 3, "disagree": 0}, "on_each_pair's_order": {"agree": 3, "disagree": 0}, "mean_difference": -2.13, "mean_absolute_difference_as_percent_of_the_mean_size": 4.6, "mean_absolute_difference_in_changes_between_members_as_percent_of_their_mean_size": 4.9}, "PBEsol against r²SCAN+rVV10": {"on_each_member's_sign": {"agree": 3, "disagree": 0}, "on_each_pair's_order": {"agree": 3, "disagree": 0}, "mean_difference": 1.63, "mean_absolute_difference_as_percent_of_the_mean_size": 3.5, "mean_absolute_difference_in_changes_between_members_as_percent_of_their_mean_size": 75.6}, "LDA against r²SCAN+rVV10": {"on_each_member's_sign": {"agree": 3, "disagree": 0}, "on_each_pair's_order": {"agree": 3, "disagree": 0}, "mean_difference": 3.83, "mean_absolute_difference_as_percent_of_the_mean_size": 8.3, "mean_absolute_difference_in_changes_between_members_as_percent_of_their_mean_size": 65.9}}}, {"quantity": "the polarisation that reverses across the cation planes, in μC/cm²", "methods_and_checks": ["DFT, from structures that the learned potential PET-MAD proposed. Each semilocal functional has its own relaxations, and any other method is a single point on those of r²SCAN+rVV10. The nearest checks against measurements follow, for r²SCAN+rVV10. The polarisation by the tetragonal route, against spontaneous ones inferred from Y-doped HfO2 films: 12% off on 3 values (mark 20%). This met our marks. That polarisation, against √3 times the remanent one of (111) HfO2 films with Ce, Y or Zr: 2.1 times as large on 5 values (mark 20%); the changes are 46% off; 2 of 2 go the right way. This missed our marks. A remanent value counts only the part of a film that is polar and switches."], "members": [{"member": "Hf0.5Zr0.5O2", "r²SCAN+rVV10": 70.3, "r²SCAN": 71.7, "PBEsol": 69.8, "LDA": 69.4}, {"member": "HfO2", "r²SCAN+rVV10": 70.4, "r²SCAN": 71.8, "PBEsol": 70.0, "LDA": 69.5}, {"member": "ZrO2", "r²SCAN+rVV10": 70.0, "r²SCAN": 71.5, "PBEsol": 69.6, "LDA": 69.4}], "agreement": {"margin": 0.3, "all methods": {"on_each_member's_sign": {"agree": 3, "disagree": 0}, "on_each_pair's_order": {"agree": 0, "disagree": 0, "too_close_to_tell": 3}}, "r²SCAN against r²SCAN+rVV10": {"on_each_member's_sign": {"agree": 3, "disagree": 0}, "on_each_pair's_order": {"agree": 0, "disagree": 0, "too_close_to_tell": 3}, "mean_difference": 1.43, "mean_absolute_difference_as_percent_of_the_mean_size": 2.0, "mean_absolute_difference_in_changes_between_members_as_percent_of_their_mean_size": null}, "PBEsol against r²SCAN+rVV10": {"on_each_member's_sign": {"agree": 3, "disagree": 0}, "on_each_pair's_order": {"agree": 1, "disagree": 0, "too_close_to_tell": 2}, "mean_difference": -0.433, "mean_absolute_difference_as_percent_of_the_mean_size": 0.6, "mean_absolute_difference_in_changes_between_members_as_percent_of_their_mean_size": null}, "LDA against r²SCAN+rVV10": {"on_each_member's_sign": {"agree": 3, "disagree": 0}, "on_each_pair's_order": {"agree": 0, "disagree": 0, "too_close_to_tell": 3}, "mean_difference": -0.8, "mean_absolute_difference_as_percent_of_the_mean_size": 1.1, "mean_absolute_difference_in_changes_between_members_as_percent_of_their_mean_size": null}}}]}